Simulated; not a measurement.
{"material": "Im-3m Nb(100) on Pm-3n Nb₃Pt(100)", "family": "joints between two conductors", "design": {"substrate": "Nb3Pt", "film": "Nb", "fit": 1}, "method": "One abrupt interface between two stoichiometric slabs in vacuum, at 0 K, with the film strained to the substrate. Indices are on the axes of each space group's standard setting. Each crystal was relaxed beforehand in r²SCAN+rVV10 in VASP. The learned potential PET-MAD ranked its faces and endings, and with D3 chose the arrangement, and but for magnetic metals and some other magnets set the film's thinning and inner displacements and each slab's far face, which DFT holds as they are. r²SCAN+rVV10 in our DFT code (PAW, 480 eV, dipole correction) relaxed up to 6 Å on each side of the interface, and the same atoms of each slab alone, for up to three pairs of endings. The values are those of the pair with the highest work of separation less the cost of its two cuts, which is the potential's less what the bare slabs gain in DFT.", "check_against_measurements": {"summary": "The works were compared with published values for 30 pairs. The 6 pairs of solid elements, whose values rest on estimated surface energies, were 0.27 J/m² off (root mean square), but the 24 of a metal on a carbide, nitride or boride, mostly measured as liquid drops and then raised by 28% (the median by which the solid metals' calculated surface energies exceed their liquids' measured surface tensions), were 1.3 J/m² too high on average, and their differences hardly beat predicting none (1.15 against 1.26 J/m²). The work functions of 41 faces, nearly all of elements, were 0.31 eV off, and 0.11 eV too low on average. Works between other compounds, and the distance, are unchecked. About a fifth of the library was added after this comparison: most of its magnets, ordered alloys and semimetals, every crystal of over 24 atoms, and those with Pr, Nd or a noble gas.", "properties": {"work of separation": {"bar": "missed, with an error in a change of 1.18 J/m², against a bar of 0.45 and 1.44 for predicting no change", "least_change_taken_as_resolved": "1.45 J/m²"}, "contact potential": {"bar": "missed, with an error in a change of 0.41 eV, against a bar of 0.30 and 0.82 for predicting no change", "least_change_taken_as_resolved": "0.45 eV"}}}, "warnings": ["Nothing tests how far the two crystals would react in time, or whether this interface could be grown. Other faces, endings or oxygen contents can give very different values."], "substrate": {"formula": "Nb3Pt", "space_group": "Pm-3n", "lattice_lengths_A": [5.159, 5.159, 5.159], "face": "(100)", "cells_in_the_ending": 1, "outer_planes_before_relaxing": "Nb, Nb₂Pt at 1.3 Å, Nb at 2.6 Å", "on_the_relaxed_bare_face": "each element's outermost atom lies at a depth of 0.0 Å for Nb and 1.1 Å for Pt", "bare_work_function_eV": 3.86}, "film": {"formula": "Nb", "space_group": "Im-3m", "lattice_lengths_A": [3.294, 3.294, 3.294], "face": "(100)", "cells_in_the_ending": 1, "outer_planes_before_relaxing": "Nb, Nb at 1.6 Å", "note": "The lattice lengths are the unstrained crystal's, and the bare levels the strained film's.", "bare_work_function_eV": 3.68}, "fit": "5 cells of Nb(100) on 2 of Nb₃Pt(100), with [012] along [011], in 53.2 Å² and 75 atoms; the film is strained by −0.9% and −0.9% in the plane and +1.3% along its normal", "values": {"work_of_separation_J_per_m2": 4.39, "shortest_distance_across_A": 2.5, "contact_potential_eV": -0.17}, "standard_errors": {"work_of_separation_J_per_m2": 0.02, "contact_potential_eV": 0.29, "shortest_distance_across_A": 0.01}, "definitions": {"work_of_separation_J_per_m2": "The energy to part the interface into two relaxed slabs, with the film still strained.", "shortest_distance_across_A": "The shortest distance between an atom of the substrate and one of the film.", "contact_potential_eV": "The film's work function less the substrate's, on the bare faces that join.", "standard_errors": "Rough allowances for tied endings, a field in a slab, charge in r²SCAN's bands or a semimetal's gap on the k-mesh. They aren't statistical, and leave out the method's own error."}, "search": ["the learned potential PET-MAD, with D3's dispersion, relaxed 32 placings of 2 pairs of endings, and has a work of separation of 4.72 J/m² for this one", "Nb₃Pt ends, before relaxing and in one cell of its face, in Nb, Nb₂Pt at 1.3 Å, Nb at 2.6 Å"], "other_endings": ["in the same DFT with Nb₃Pt ending in Nb₂Pt, Nb at 1.3 Å, Nb₂Pt at 2.6 Å, which ranks 0.04 J/m² behind: contact potential −0.76 eV and work of separation 4.35 J/m², with a bare work function of 4.45 eV for Nb₃Pt and Nb–Nb nearest across (its joined cell's furthest atom, of Nb, moved 0.45 Å)", "another pair of endings ties with the first, in this ranking or in the potential's alone, so its values could have come first"], "bonding": "shortest distance across 2.50 Å (Nb–Nb, the film's atom first); contacts within 1.17 times their covalent radii and 0.7 Å of both atoms' shortest: Nb–Nb 30.1 per nm² at 2.50–3.29 Å, Nb–Pt 5.6 per nm² at 2.69–3.17 Å", "structure": {"cell_A": [[5.159, 5.159, 0.0], [-5.159, 5.159, 0.0], [0.0, 0.0, 35.84]], "symbols": "Nb Nb Pt Nb Nb Nb Pt Nb Nb Nb Pt Nb Nb Nb Pt Nb Nb Nb Pt Nb Nb Nb Pt Nb Nb Nb Pt Nb Nb Nb Pt Nb Nb Nb Pt Nb Nb Nb Pt Nb Nb Nb Nb Nb Nb Nb Nb Nb Nb Nb Nb Nb Nb Nb Nb Nb Nb Nb Nb Nb Nb Nb Nb Nb Nb Nb Nb Nb Nb Nb Nb Nb Nb Nb Nb", "substrate_atoms": 40, "positions_from_the_learned_potential_A": [[-3.9, 5.17, 6.62], [-1.27, 5.18, 6.63], [2.57, 2.59, 6.68], [-0.01, 2.59, 7.63], [-2.58, 6.45, 9.1], [2.57, 3.88, 9.1], [-0.0, 0.0, 9.11], [-0.0, 2.58, 10.29], [-3.87, 5.16, 11.63], [-1.29, 5.16, 11.63], [2.58, 2.58, 11.63], [-0.02, 2.59, 12.9], [-2.6, 6.45, 14.17], [2.56, 3.88, 14.12], [5.15, 5.15, 14.2], [-0.03, 2.56, 15.5], [-3.87, 5.18, 16.8], [-1.31, 5.2, 16.77], [2.59, 2.65, 16.61], [-0.13, 2.57, 18.21], [1.26, 5.17, 6.62], [3.89, 5.18, 6.63], [-2.59, 2.59, 6.68], [-0.01, 7.75, 7.63], [2.57, 6.45, 9.1], [-2.59, 3.88, 9.1], [-0.0, 5.16, 9.11], [-0.0, 7.74, 10.29], [1.29, 5.16, 11.63], [3.87, 5.16, 11.63], [-2.58, 2.58, 11.63], [0.01, 7.73, 12.88], [2.58, 6.45, 14.18], [-2.57, 3.87, 14.23], [0.01, 5.15, 14.22], [0.02, 7.73, 15.43], [1.24, 5.12, 16.81], [3.88, 5.12, 16.74], [2.58, 7.66, 16.75], [0.07, 7.82, 18.06], [-0.54, 6.43, 29.22], [1.53, 7.47, 27.72], [0.5, 9.54, 26.05], [1.53, 7.48, 24.37], [0.41, 9.55, 22.73], [1.38, 7.48, 21.04], [-4.85, 4.9, 19.46], [2.56, 5.4, 29.22], [-0.54, 1.28, 27.72], [-1.57, 3.35, 26.05], [-0.54, 1.28, 24.37], [-1.61, 3.34, 22.73], [-0.61, 1.52, 21.0], [-2.33, 3.71, 19.21], [-1.57, 3.34, 29.22], [0.49, 4.38, 27.72], [-0.54, 6.44, 26.05], [0.5, 4.38, 24.37], [-0.48, 6.4, 22.74], [0.65, 4.16, 20.96], [-0.44, 5.83, 19.48], [1.52, 2.31, 29.22], [-1.57, 8.5, 27.72], [2.56, 5.41, 26.05], [-1.57, 8.51, 24.37], [2.56, 5.42, 22.72], [-1.48, 8.54, 21.01], [2.59, 5.78, 19.21], [0.49, 9.53, 29.22], [-2.6, 5.41, 27.72], [1.53, 2.32, 26.05], [-2.6, 5.41, 24.37], [1.58, 2.35, 22.72], [-2.64, 5.43, 21.29], [-2.9, 7.12, 19.13]], "relaxed_positions_A": [[-3.9, 5.17, 6.62], [-1.27, 5.18, 6.63], [2.57, 2.59, 6.68], [-0.01, 2.59, 7.63], [-2.58, 6.45, 9.1], [2.57, 3.88, 9.1], [-0.0, 0.0, 9.11], [-0.0, 2.58, 10.29], [-3.87, 5.16, 11.63], [-1.29, 5.16, 11.63], [2.58, 2.58, 11.63], [-0.01, 2.57, 12.9], [-2.59, 6.45, 14.2], [2.58, 3.89, 14.15], [5.16, 5.15, 14.2], [-0.03, 2.58, 15.52], [-3.86, 5.17, 16.82], [-1.3, 5.2, 16.81], [2.56, 2.66, 16.61], [-0.1, 2.58, 18.25], [1.26, 5.17, 6.62], [3.89, 5.18, 6.63], [-2.59, 2.59, 6.68], [-0.01, 7.75, 7.63], [2.57, 6.45, 9.1], [-2.59, 3.88, 9.1], [-0.0, 5.16, 9.11], [-0.0, 7.74, 10.29], [1.29, 5.16, 11.63], [3.87, 5.16, 11.63], [-2.58, 2.58, 11.63], [0.0, 7.74, 12.9], [2.58, 6.45, 14.21], [-2.57, 3.87, 14.27], [0.0, 5.15, 14.18], [0.01, 7.72, 15.48], [1.25, 5.15, 16.8], [3.89, 5.15, 16.77], [2.59, 7.67, 16.78], [0.05, 7.83, 18.11], [-0.55, 6.4, 29.27], [1.52, 7.44, 27.78], [0.49, 9.51, 26.11], [1.52, 7.44, 24.43], [0.44, 9.55, 22.8], [1.38, 7.49, 21.11], [-4.82, 4.92, 19.52], [2.55, 5.37, 29.27], [-0.55, 1.25, 27.78], [-1.58, 3.32, 26.11], [-0.55, 1.25, 24.43], [-1.61, 3.34, 22.79], [-0.65, 1.54, 21.05], [-2.34, 3.71, 19.25], [-1.58, 3.31, 29.27], [0.48, 4.35, 27.78], [-0.55, 6.41, 26.11], [0.48, 4.35, 24.43], [-0.5, 6.41, 22.83], [0.67, 4.16, 21.04], [-0.44, 5.82, 19.51], [1.51, 2.28, 29.27], [-1.58, 8.47, 27.78], [2.55, 5.38, 26.11], [-1.58, 8.48, 24.43], [2.56, 5.41, 22.77], [-1.49, 8.54, 21.1], [2.59, 5.7, 19.27], [0.48, 9.5, 29.27], [-2.61, 5.38, 27.78], [1.52, 2.29, 26.11], [-2.61, 5.38, 24.43], [1.56, 2.32, 22.79], [-2.61, 5.43, 21.36], [-2.88, 7.05, 19.17]], "largest_force_eV_per_A": 0.063}, "run_times": ["structure search with the learned potential PET-MAD and D3 (75 atoms): 140 s on 16 vCPUs (AMD EPYC).", "r²SCAN+rVV10 relaxation of a slab in our DFT code, 5 runs (35 to 75 atoms): 34 to 137 s each on 16 vCPUs (AMD EPYC, Intel Xeon).", "r²SCAN+rVV10 single point of a slab in our DFT code, 5 runs (35 to 75 atoms): 45 to 383 s each on 16 vCPUs (AMD EPYC)."]}